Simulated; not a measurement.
{"formula": "ZnV2Te2O10", "space_group": "P-1", "property": "lattice thermal conductivity", "of": {"temperature_K": 300}, "method": {"name": "the phonons' Boltzmann equation with three-phonon, four-phonon and isotope scattering, and wave-like tunnelling between branches, on forces from r²SCAN", "program": "The DFT code, phono3py 4.13 and FourPhonon 1.3, with our own scripts for the force constants", "known_error": "In our test of r²SCAN near 300 K on 44 crystals that are bonded in three dimensions, it lay typically 13% above single crystals' measured values and 50% above polycrystals', and one in ten was off by a factor of 2."}, "notes": ["The crystal is taken as perfectly ordered, and any mixing of its elements on one kind of site, as in a solid solution, would usually lower the conductivity, and greatly if their masses differ widely.", "The conductivity is a mean over directions, for the perfect lattice as it is at 0 K, whether or not that survives to this temperature.", "The force constants were fitted to the forces in 142 randomly displaced supercells, with Born charges found by perturbation theory with r²SCAN.", "The strongest bonds set the cubic forces' share, which says little of a loosely held atom.", "The carriers' medians are weighted by the heat that each mode carries, and that of the free path needn't be the product of the other two. These medians follow whichever modes still carry the heat, so more scattering can raise them.", "Branches are counted from the lowest at each wavevector.", "The phonons' mesh has 539 wavevectors, and a listed mode's share of the heat is that of all its equivalent wavevectors together. The modes nearest Γ also stand for the longer waves that the mesh misses, so their shares, and those of the lowest frequencies, depend on the mesh.", "Tunnelling between branches is in the conductivity, and is left out of the shares of the heat and of the medians.", "Wavevectors q are in the reciprocal axes of the conventional cell.", "The values leave out spin–orbit coupling.", "The remaining notes are on the crystal's structure and ground state.", "In our tests on thirteen oxides of pentavalent V, the gap in r²SCAN was from 13% narrower than the measured one to 30% wider, and more often wider."], "values": {"conductivity_W_per_m_K": 2.8, "conductivity_by_axis_W_per_m_K": {"a": 2.4, "b": 3.7, "c": 2.6}, "principal_conductivities_W_per_m_K": [1.9, 2.8, 3.7], "isotopically_pure_conductivity_W_per_m_K": 2.8, "conductivity_in_100_nm_grains_W_per_m_K": 2.3, "conductivity_by_axis_within_one_100_nm_grain_W_per_m_K": {"a": 2.0, "b": 3.0, "c": 2.2}, "frequency_below_which_heat_is_carried_in_100_nm_grains_cm-1": {"50%": 72, "90%": 393}, "percent_of_heat_by_the_lowest_three_branches_in_100_nm_grains": 63, "lattice_thermal_diffusivity_mm2_per_s": 1.1, "isochoric_heat_capacity_MJ_per_m3_K": 2.58, "heat_carriers": {"median_free_path_nm": 12, "median_speed_km_per_s": 2.7, "median_lifetime_ps": 4.6, "percent_of_heat_capacity_that_carries_half_the_heat": 1.2}, "frequency_below_which_heat_is_carried_cm-1": {"50%": 63, "90%": 346}, "percent_of_heat_by_frequency_cm-1": {"0 to 100": 71, "100 to 200": 10, "200 to 300": 7, "300 to 400": 4, "400 to 500": 3, "500 to 600": 1, "over 600": 4}, "percent_of_heat_by_branch": {"1": 18, "2": 26, "3": 26, "4": 2, "5": 1, "6": 1, "7 to 45": 26}, "modes_that_carry_the_most_heat": [{"branch": 3, "at": "q = (1/11, 1/7, 0)", "equivalent_wavevectors": 2, "frequency_cm-1": 46, "speed_km_per_s": 5.4, "lifetime_ps": 21, "percent_of_heat": 4.0}, {"branch": 3, "at": "q = (0, 1/7, 0)", "equivalent_wavevectors": 2, "frequency_cm-1": 46, "speed_km_per_s": 5.5, "lifetime_ps": 12, "percent_of_heat": 2.5}, {"branch": 3, "at": "q = (1/11, 1/7, 1/7)", "equivalent_wavevectors": 2, "frequency_cm-1": 54, "speed_km_per_s": 5.2, "lifetime_ps": 14, "percent_of_heat": 2.3}, {"branch": 2, "at": "q = (1/11, 0, 1/7)", "equivalent_wavevectors": 2, "frequency_cm-1": 29, "speed_km_per_s": 3.3, "lifetime_ps": 27, "percent_of_heat": 1.9}, {"branch": 2, "at": "q = (0, 1/7, 0)", "equivalent_wavevectors": 2, "frequency_cm-1": 25, "speed_km_per_s": 3.2, "lifetime_ps": 24, "percent_of_heat": 1.7}, {"branch": 2, "at": "q = (1/11, 0, 0)", "equivalent_wavevectors": 2, "frequency_cm-1": 20, "speed_km_per_s": 2.8, "lifetime_ps": 33, "percent_of_heat": 1.5}, {"branch": 3, "at": "q = (1/11, 0, 1/7)", "equivalent_wavevectors": 2, "frequency_cm-1": 41, "speed_km_per_s": 4.6, "lifetime_ps": 10, "percent_of_heat": 1.4}, {"branch": 2, "at": "q = (0, 0, 1/7)", "equivalent_wavevectors": 2, "frequency_cm-1": 25, "speed_km_per_s": 3.4, "lifetime_ps": 17, "percent_of_heat": 1.3}], "heat_capacity_weighted_anharmonic_linewidth_percent_of_frequency": 3.0, "cubic_forces_at_classical_thermal_displacements_percent_of_harmonic": 14, "four_phonon_percent_of_heat_carrying_phonons_scattering": 9, "tunnelling_percent_of_conductivity": 15}, "structure": {"cell": {"a": 4.814, "b": 6.38, "c": 6.542, "alpha": 84.9, "beta": 70.12, "gamma": 72.94}, "sites": [["Zn", "1a", 0, 0, 0], ["V", "2i", 0.3583, 0.8874, 0.3679], ["Te", "2i", 0.2827, 0.4075, 0.2209], ["O", "2i", 0.0471, 0.0265, 0.2917], ["O", "2i", 0.2819, 0.6172, 0.4107], ["O", "2i", 0.2975, 0.6652, 0.9587], ["O", "2i", 0.3493, 0.157, 0.8604], ["O", "2i", 0.4065, 0.1749, 0.4238]], "relaxed_in": "r²SCAN", "starting_structure": "a calculated one from the Open Quantum Materials Database"}, "ground_state": {"method": "r²SCAN", "program": "dft", "energy_above_hull_meV_per_atom": 0, "magnetic_order": "none"}, "notes_on_the_results": {"notes": ["The direction of the lowest principal value lies 23° from the normal to b and c.", "The conductivity would be 9% higher without four-phonon scattering, and unchanged in the relaxation-time approximation.", "Our own correction for the longest sound waves, which phono3py's mesh samples poorly, gives 12% of the conductivity.", "The grains' walls are taken to scatter every phonon. The conductivity in grains includes 0.41 W/(m K) of tunnelling, which was calculated again with the walls' scattering added to the modes' widths. The values by axis within one grain include tunnelling.", "Tunnelling isn't calculated again for the mean values without four-phonon scattering and with one isotope of each element, but is held at 0.41 W/(m K).", "By the fitted force constants, the lowest optical mode at Γ is 101 cm⁻¹, moving the atoms mostly along b, with 77% of its kinetic energy on Te and 18% on V; and the lowest mode of the waves that double the cell, at q = (1/2, 0, 0), is 60 cm⁻¹, moving the atoms mostly along b, with 69% of its kinetic energy on Te, 19% on O and 13% on V. A mode can be low because its atoms are heavy, so these shares needn't show which atom is held most loosely.", "A separate calculation of its harmonic spectrum, by frozen waves, found no imaginary mode at its own wavevectors."]}, "run_times": {"this_property": ["Drawing of randomly displaced supercells: 3 s on 4 vCPUs (AMD EPYC).", "r²SCAN single point, 70 runs: from 10 s (45 atoms, 4 k-points) to 21 s (45 atoms, 2×2×2 k-mesh) on 4 vCPUs (AMD EPYC), summing to 17 min.", "r²SCAN single point, 76 runs: from 6 s (75 atoms, 4 k-points) to 17 s (75 atoms, 6 k-points) on 16 vCPUs, summing to 12 min.", "r²SCAN DFPT permittivity and Born charges with their ground state (15 atoms, 96 k-points, further k-points of its own for the field's response): 17 s on 16 vCPUs (AMD EPYC).", "phono3py and FourPhonon, phonon Boltzmann transport with three-phonon scattering and randomly sampled four-phonon processes, after a fit of force constants to given forces (15 atoms, 539 three-phonon q-points): 8.7 min on 16 vCPUs (Intel Xeon).", "Together these used 6.8 vCPU-hours."]}}